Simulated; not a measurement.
{"formula": "Ca3ZnSc3S8", "space_group": "R-3m", "property": "optical response and colour of a metal", "method": {"name": "r²SCAN", "program": "dft", "known_error": "In our tests on 21 metals, its reflectance near 633 nm missed the measured one by 4 percentage points in the median, but by 19 to 28 in copper, TiN and AuAl₂, and in an earlier test by 38 in VN."}, "notes": ["The spectrum is that of independent particles, without local fields or spin–orbit coupling. The free electrons' damping isn't calculated, but taken as 0.1 eV. The transitions between bands are smeared by 0.1 eV, and their lifetimes, which would smooth peaks and dips, are left out.", "A reflectance is a flat surface's at normal incidence, and the colour is that of its mirror reflection in daylight. They and ε are means over polarisations. The film is free-standing and has that mean ε, and the sunlight is AM1.5G. The sphere is far smaller than the wavelength, and a value for a range is a mean over photon energy.", "The lowest plasmon is taken as the first energy at which ε₁ rises through zero with an ε₂ under 2, or under 5 if that zero is sharp. The strongest peak of energy loss can lie far higher."], "values": {"unscreened_plasma_energy_of_free_electrons_eV": 2.43, "least_unscreened_plasma_energy_over_polarisations_eV": 2.27, "polarisation_of_plasmon_and_onset": "none, as they are those of the mean ε", "lowest_plasmon_eV": 0.95, "interband_onset_eV": null, "width_of_clear_window_above_plasmon_eV": 0.12, "reflectance_percent": {"450 nm": 22, "550 nm": 18, "633 nm": 16, "650 nm": 15}, "permittivity_at_633_nm": {"ε1": 5.3, "ε2": 0.29}, "interband_ε2": {"0.5 eV": 0.28, "0.75 eV": 0.12, "1 eV": 0.81, "1.25 eV": 0.48, "1.5 eV": 0.19, "2 eV": 0.22, "3 eV": 1.7, "5 eV": 5.7}, "colour_CIELAB": {"L*": 49, "a*": -1, "b*": -8, "C*": 8}, "sunlight_absorbed_by_an_opaque_piece_percent": 78, "daylight_through_a_10_nm_film_percent": 89, "width_of_hyperbolic_range_eV": 0.0, "absorption_of_a_small_sphere_in_water_um2_per_um3": {"400 to 700 nm": 1.6, "700 to 1350 nm": 3.6}, "mean_interband_ε2_from_800_to_2500_nm": 0.4}, "structure": {"cell": {"a": 7.531, "c": 19.174}, "sites": [["Ca", "9d", 0.5, 0, 0.5], ["Zn", "3a", 0, 0, 0], ["Sc", "9e", 0.5, 0, 0], ["S", "6c", 0, 0, 0.2566], ["S", "18h", 0.1658, 0.8342, 0.0742]], "relaxed_in": "r²SCAN", "starting_structure": "a calculated one from the Alexandria database"}, "ground_state": {"method": "r²SCAN", "program": "dft", "energy_above_hull_meV_per_atom": 95, "magnetic_order": "none"}, "notes_on_the_results": {"notes": ["The free electrons' plasma energy is 2.43 eV (2.5 across c and 2.3 along c). With the transitions between bands, the lowest plasmon lies at 0.95 eV, where the mean ε₁ rises through zero and ε₂, with the free electrons' part, is 1.3. By axis, the lowest plasmons are: 0.96 eV across c and 0.92 eV along c.", "Up to 8 eV, the mean ε₂ of the transitions between bands has local peaks of 1.0 at 1.1 eV, 6.5 at 3.8 eV, 8.2 at 5.8 eV and 6.9 at 7.0 eV. It is already over 1 at 0.3 eV, the lowest energy that is looked at, so no onset is given. But it falls under 1 higher up. Counting only energies below 5 eV, it stays there longest from 1.13 eV, and that stretch ends at 2.82 eV. It stays under 1 from the plasmon up to 1.07 eV, which is a clear window of 0.12 eV.", "Between 0.5 and 5 eV, a small sphere of it in water absorbs with its most prominent peak at 0.80 eV, where its cross-section for each volume is 51 μm² per μm³ and ε is −3.4 + 1.3i for the polarisation that absorbs most. The sphere's plasmon needs ε₁ near −3.5 and a small ε₂.", "From 7.12 eV to 7.46 eV, ε₁ is negative for one polarisation and positive for another. But to count as hyperbolic it has to be larger in size than ε₂ in both, and no such range is 0.05 eV wide. Within that stretch it comes nearest at 7.36 eV, where ε is −0.46 + 4.9i across c and 0.85 + 6.3i along c.", "The remaining notes are on the crystal's structure and ground state.", "The ground state's Fermi level lies about 0.5 eV above a gap of about 1.3 eV, with 1 electron between them for every 15 atoms."]}, "run_times": {"this_property": ["r²SCAN single point with independent-particle optics (15 atoms, 6×6×6 k-mesh, 184 bands, k·p interpolation between the k-points): 3.1 min on 4 vCPUs (Intel Xeon)."]}}